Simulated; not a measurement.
{"formula": "Ga3AlO6", "space_group": "R-3", "property": "core-level shift in X-ray photoemission", "of": {"line": "Al 2p", "reference": "aluminium, in space group 225"}, "method": {"name": "r²SCAN without spin–orbit coupling, with a core electron taken out of one atom in a supercell of 80 atoms, and the valence electrons relaxed (ΔSCF). Our own script subtracts the reference crystal's result", "program": "VASP 6.6.1, with our DFT code and pydefect 0.10.1 for a charged supercell's images", "known_error": "In our tests on 16 lines of oxides with a gap, 11 shifts were 0.4 to 1.5 eV above the measured ones, by 1.1 on average, and the others, which were Ti's and those of the narrow-gap Bi₂O₂Se, were up to 0.8 below them."}, "notes": ["The hole leaves the supercell charged. The screening part includes a correction of +0.61 eV for its periodic images, with the electrons' permittivity of 3.7 to 3.8 that our DFT code gives in r²SCAN.", "Where Al is bonded to oxygen or fluorine, as here, its line is less sure than usual. In our tests on oxides, a second code's shifts differed from VASP's by 0.3 to 0.5 eV.", "Counted from the valence band's top, as the known error's measurements of such crystals are too, a shift tells as much of that top as of the atom's charge. Counted from the Fermi level, as most spectra are, the line would lie higher by up to that top's real distance from the conduction band. The top is r²SCAN's, whose error differs between kinds of state, so a small shift between two crystals with unlike tops may be the functional's.", "A positive shift is a higher binding energy than the reference's. The initial-state part is from the level's depth in the ground state, and the screening part is positive where the hole is screened less well than in the reference. Satellites, vibrations and surfaces are left out.", "The level's depth is from the crystal's own cell, and the screening part from two runs of the supercell with the same settings, with the hole and without. There the hole's atom is a species of its own, and the others may have softer PAW files.", "The reference was calculated at its measured structure.", "The remaining notes are on the crystal's structure and ground state.", "The gap in r²SCAN is typically 20 to 30% too narrow, by our tests."], "values": {"binding_energy_from_the_valence_band_top_eV": 71.88, "binding_energy_shift_eV": -0.82, "initial_state_part_eV": -3.06, "screening_part_eV": 2.24, "counted_from": "the valence band's top", "reference_counted_from": "the Fermi level"}, "structure": {"cell": {"a": 4.929, "c": 26.675}, "sites": [["Ga", "6c", 0, 0, 0.0737], ["Ga", "6c", 0, 0, 0.1784], ["Ga", "6c", 0, 0, 0.3213], ["Al", "6c", 0, 0, 0.4258], ["O", "18f", 0.001, 0.2994, 0.3759], ["O", "18f", 0.0109, 0.6955, 0.1246]], "relaxed_in": "r²SCAN", "starting_structure": "an ordered model of a disordered alloy, made by putting other elements into a structure from the Materials Project or the Crystallography Open Database and relaxing it with the learned potential PET-OMat"}, "ground_state": {"method": "r²SCAN", "program": "our DFT code", "energy_above_hull_meV_per_atom": 21, "magnetic_order": "none"}, "run_times": {"this_property": ["Our DFT code, r²SCAN DFPT permittivity and Born charges with their ground state (20 atoms, 50 k-points, further k-points of its own for the field's response): 14 s on 16 vCPUs (AMD EPYC).", "pydefect, image-charge correction: 1 s on 4 vCPUs (Intel Xeon).", "Its runs, timed or not, include those on its reference."]}}